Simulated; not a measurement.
{"formula": "Ca2YPaO6", "space_group": "R3", "property": "relaxed structure and formation energy", "method": {"name": "r²SCAN", "program": "dft", "known_error": "On compounds of Pa to Cm in our tests, with or without rVV10, it missed over 50 measured formation enthalpies by 0.07 to 0.08 eV per atom and 147 volumes by 2.2% on average. Its competing phases and elements may have used any of our builds. Put on one zero, their energies agreed within 0.13 meV per atom in nine of ten, but about one magnetic run in fifty ended in another state."}, "notes": ["A learned potential took the relaxation's first steps, and DFT finished it. No distortion of lower symmetry was looked for, except any that an order of spins or orbitals brings, so the crystal may be unstable against one.", "The values with spin–orbit coupling rest on a further run, with no atom moved. All the others leave it out. With Pa to Cm we haven't tested the coupling's effect on the formation energy against measurement, and it can differ much between functionals and between programs.", "The hull is built from a list of measured and predicted phases of these elements, in the same method. Most of those were relaxed by a learned potential and then loosely by DFT, which in a few left the potential's cell as it was.", "In our tests the cohesive energies of 22 transition metals missed by 0.4 eV per atom on average, and a compound carries its elements' errors in proportion.", "In our tests the cohesive energies of Th to Cm missed by up to 1 eV per atom.", "A label such as Ca1 counts that element's sites, in the structure's order.", "Our list of phases has no other structure of this formula, so none was compared.", "Few compounds of Pa have been made, so a missing competing phase is likelier than usual.", "Protactinium has no stable isotope, so this crystal is radioactive.", "Where empty 5f levels set the gap, that in r²SCAN can be far narrower than a hybrid functional's, and we haven't tested it against measurement.", "With spin–orbit coupling a gap in r²SCAN is usually too narrow, so it needn't be nearer the real one than the gap without."], "values": {"formation_energy_eV_per_atom": -3.651, "energy_above_hull_meV_per_atom": 48, "cohesive_energy_eV_per_atom": 6.82, "band_gap_eV": 3.86, "gap_is_direct": false, "least_direct_gap_eV": 3.89, "density_g_per_cm3": 5.54, "volume_Å3_per_atom": 14.86, "magnetic_order": "none", "formation_energy_with_spin_orbit_eV_per_atom": -3.663, "band_gap_with_spin_orbit_eV": 3.62, "least_direct_gap_with_spin_orbit_eV": 3.66, "dimensions_of_bonding": 3, "is_polar": true, "nearest_neighbours_Å": {"Pa–O": 2.18, "Y–O": 2.24, "Ca–O": 2.32}, "neighbours": {"Ca1": "6 O (3 at 2.32 and 3 at 2.47 Å) [CaO₆ octahedron, angles 75 to 111°]", "Ca2": "6 O (3 at 2.33 and 3 at 2.49 Å) [CaO₆ octahedron, angles 71 to 111°]", "Y": "6 O (3 at 2.24 and 3 at 2.32 Å) [YO₆ octahedron, angles 81 to 101°]", "Pa": "6 O (3 at 2.18 and 3 at 2.21 Å) [PaO₆ octahedron, angles 82 to 100°]", "O1": "1 Pa at 2.18 Å, 1 Y at 2.32 Å and 2 Ca at 2.33 and 2.47 Å", "O2": "1 Pa at 2.21 Å, 1 Y at 2.24 Å and 2 Ca at 2.32 and 2.49 Å"}, "shortest_distances_of_other_pairs_Å": {"Ca–Pa": 3.27, "Ca–Y": 3.28}, "lowest_mixture_of_other_formulas": [{"formula": "YPaO4", "space_group": "I4_1/amd", "share_of_atoms": 0.6, "formation_energy_eV_per_atom": -4.019, "structure_is_from": "the Materials Project"}, {"formula": "CaO", "space_group": "Fm-3m", "share_of_atoms": 0.4, "formation_energy_eV_per_atom": -3.219, "structure_is_from": "the Materials Project"}], "energy_above_that_mixture_meV_per_atom": 48}, "structure": {"cell": {"a": 5.847, "c": 15.055}, "sites": [["Ca", "3a", 0, 0, 0], ["Ca", "3a", 0, 0, 0.4972], ["Y", "3a", 0, 0, 0.2181], ["Pa", "3a", 0, 0, 0.7146], ["O", "9b", 0.0549, 0.3524, 0.7825], ["O", "9b", 0.0607, 0.6932, 0.2861]], "relaxed_in": "r²SCAN", "before_relaxation": {"source": "a calculated one from the Alexandria database", "space_group": "R3", "cell": {"a": 5.886, "c": 15.207}, "sites": [["Ca", "3a", 0, 0, 0], ["Ca", "3a", 0, 0, 0.4969], ["Y", "3a", 0, 0, 0.2179], ["Pa", "3a", 0, 0, 0.7141], ["O", "9b", 0.0547, 0.3506, 0.7824], ["O", "9b", 0.0611, 0.6937, 0.2864]]}}, "notes_on_the_results": {"notes": ["Through its 6 O, Ca1 shares a face with 1 Y, edges with 3 Pa, and corners with 6 Ca (Ca–O–Ca 121 to 123°) and 3 Y. Through its 6 O, Ca2 shares a face with 1 Pa, edges with 3 Y, and corners with 6 Ca (Ca–O–Ca 121 to 123°) and 3 Pa. Through its 6 O, Y shares a face with 1 Ca, edges with 3 Ca, and corners with 3 Ca and 6 Pa. Through its 6 O, Pa shares a face with 1 Ca, edges with 3 Ca, and corners with 3 Ca and 6 Y.", "The formation energy is relative to fcc Ca, hcp Y (ferromagnetic in r²SCAN, unlike the real metal; the moments lower that metal by about 40 meV per Y atom), tetragonal Pa and O₂ molecules.", "No moments survive from a start with parallel spins.", "The band gap is indirect, from the zone-boundary point k = (0, 0.5, 1) to the zone-boundary point k = (0.5, 0, 0.5). The least direct gap lies at the zone-boundary point k = (0, 0.5, 1). Here k is in the reciprocal axes of the conventional cell."]}, "run_times": {"relaxation_and_ground_state": ["The learned potential PET-MAD, first guess at the structure, which DFT may not use (10 atoms): 11 s on 4 vCPUs (AMD EPYC).", "r²SCAN single point, 3 runs (10 atoms): from 15 s (50 k-points) to 25 s (320 k-points) on 4 vCPUs (Intel Xeon), summing to 56 s.", "r²SCAN relaxation (10 atoms, 4×4×4 k-mesh, 5 steps): 22 s on 4 vCPUs (Intel Xeon).", "r²SCAN single point with band energies, 2 runs (10 atoms, 4×4×4 k-mesh): 21 s (bands at 45 k-points) and 25 s (bands at 81 k-points) on 4 vCPUs (Intel Xeon).", "r²SCAN+SOC single point with band energies (10 atoms, 50 k-points, bands at 10 k-points): 33 s on 4 vCPUs (Intel Xeon).", "r²SCAN+SOC single point with band energies (10 atoms, 50 k-points, with a search for the band edges over many further k-points): 16 s on 16 vCPUs (Intel Xeon).", "Together these used 15 vCPU-minutes."]}}